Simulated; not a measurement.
{"formula": "Hf2FeNi", "space_group": "P4/mmm", "property": "Bader charges", "method": {"name": "r²SCAN, with Bader's analysis of the density", "program": "our DFT code", "known_error": "In our tests on over 100 crystals, our DFT code's and VASP's mean charges of an element differed by 0.01 e in the median, and by about 0.3 e at most, in perchlorates, where our DFT code's match a calculation with all the electrons."}, "notes": ["A Bader charge is not an oxidation state: in a salt it's usually smaller, and in an alloy it also counts how the atoms share the space.", "Our own script averages the atoms' charges, and gives any maximum of the density on a bond between two like atoms of a non-metal or metalloid to those atoms.", "Electrons between the atoms, as in an electride, count as an atom's unless the density has a maximum there.", "The values leave out spin–orbit coupling.", "The remaining notes are on the crystal's structure and ground state.", "r²SCAN puts the magnetic metals Cr, Fe and Co too low in energy beside many of their compounds, so one that has been made can seem unstable, most of all where that element is among its competing phases.", "r²SCAN can give a metal moments that are too large, or that the real one lacks, and can choose the wrong order."], "values": {"mean_charges_e": {"Hf": 1.32, "Fe": -1.27, "Ni": -1.37}, "mean_basin_volumes_Å3": {"Hf": 14.2, "Fe": 17.1, "Ni": 17.6}}, "structure": {"cell": {"a": 3.178, "c": 6.249}, "sites": [["Hf", "2g", 0, 0, 0.2463], ["Fe", "1c", 0.5, 0.5, 0], ["Ni", "1d", 0.5, 0.5, 0.5]], "relaxed_in": "r²SCAN", "starting_structure": "a calculated one from the Alexandria database"}, "ground_state": {"method": "r²SCAN", "program": "our DFT code", "energy_above_hull_meV_per_atom": 67, "magnetic_order": "ferromagnetic"}, "run_times": {"this_property": ["Our DFT code, r²SCAN single point with Bader charges (4 atoms, 3,600 k-points, spin-polarised): 92 s on 4 vCPUs (AMD EPYC)."]}}